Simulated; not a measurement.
{"material": "amorphous SiO₂/largely crystalline HfO₂ with an oxide layer of 75% Dy and 25% Na", "family": "dipole layers between amorphous silica and largely crystalline hafnia", "design": {"dopant": "Na", "codopant": "Dy", "share": 75}, "added_cations_1e14_per_cm2": {"Dy": 5.44, "Na": 1.81}, "method": "Learned potentials made this structure. NEP89 quenched the two films, and PET-MAD relaxed them, and then, with every mass set to 25 u, melted the middle of the stack at 5000 K, held it at 3200 K for 4.5 ps, cooled it to 1400 K in 9 ps and then to 100 K, and relaxed it. r²SCAN in our DFT code at 500 eV (PAW, Γ point, dipole correction) then relaxed it for up to 12 steps, towards 0.12 eV/Å. Atoms tagged 0 stayed where the potentials put them, and those tagged 2 moved as one body. The undoped stacks' and crystalline oxides' values were calculated beforehand in our DFT code, with the same PAW files. A threshold shift is the vacuum step of a blank, which is the same stack with a layer of HfO₂, less this stack's. The learned potential is poor for open 4f shells, so it melted Y in place of Dy, and only the DFT relaxation tells the two apart. There Dy is trivalent, with its 4f electrons held in the core, so their levels are left out of the gap.", "check_against_measurements": "This method missed its check: for six elements, differences between mean shifts were 0.32 V off, where 0.25 was allowed and predicting no change gives 0.44. That supports a large change's direction, and not its size. The other quantities are unchecked. Measured with Dy alone, in other stacks: about −0.25 V from a 1 nm cap, of which an unknown share reached the interface (Van Elshocht et al., Journal of Vacuum Science and Technology B 27, 209, 2009). No measured shift was compared for Na.", "limits": "There is no silicon channel, gate metal or fixed charge, and the layer was put at the interface by hand. The potentials have no explicit long-range electrostatics. PET-MAD's energies favour large dipoles more than r²SCAN's do, so it probably exaggerates differences between layers. The slab's free faces can set its gap. The melt's height is fixed by an assumed volume for each oxide, which the added thickness mostly repeats.", "note": "This is one small glass. Its step scatters from glass to glass by 0.6 to 1.2 V, depending on the layer, so only the mean of many is a prediction. A state's shares are as our DFT code divides it among the atoms, and another division would give other shares.", "caution": "Some of these results are doubtful; see the notes after them.", "zero_of_the_shifts": "The blank only adds HfO₂ to HfO₂, which should shift nothing, yet its vacuum step lies 0.26 ± 0.05 V from that of the stack with no layer, for an unknown cause. So the zero of these shifts is unsure by about that much, and those from the blank were mostly more negative than the measured ones.", "threshold_shift_of_all_cells_V": {"mean": -0.84, "standard_error": 0.089, "cells": 127, "mean_from_the_stack_with_no_layer": -0.579}, "r2SCAN": {"vacuum_step_hafnia_less_silica_eV": -0.745, "slab_gap_eV": 4.111, "highest_filled_state_shares": {"O": 0.96, "Si": 0.0, "Hf": 0.04, "Dy": 0.0, "Na": 0.0}, "lowest_empty_state_shares": {"O": 0.48, "Si": 0.0, "Hf": 0.49, "Dy": 0.02, "Na": 0.01}, "threshold_shift_V": -1.117, "largest_force_left_eV_per_angstrom": 0.094, "dopants": {"Dy": {"effective_coordination_number": 5.47, "oxygen_bond_angstrom": 2.259, "share_of_its_oxygens_on_Si": 0.32, "share_of_its_oxygens_on_Hf": 0.64}, "Na": {"effective_coordination_number": 4.92, "oxygen_bond_angstrom": 2.462, "share_of_its_oxygens_on_Si": 0.3, "share_of_its_oxygens_on_Hf": 0.8}}, "Si_O_Si_bridges": 44, "oxygens_on_one_Si": 8, "O_O_bonds": 0}, "structure_from_the_learned_potentials": {"cell_angstrom": [10.5, 10.5, 29.0], "elements": "O O O O Si O Si O O O O O Si O O Si Si Si O Si Si O O O Si O Si O O Si O O O Si O O O O O Si Si O O Si O O O O O Si Si O O O O O O Si Si O Si O O O Si Si O O Si O O Si O Hf Hf O O O O O O O O O O O O Hf O O Hf Hf O O O Hf Hf O O Hf O Hf Hf O Hf Hf Hf Hf O O Hf O Hf O O O O O O O O O O Hf O O O O Hf Hf Hf Hf O O O O Hf O Hf O O Hf O O O Dy O Na Dy Dy O O O O O Dy O Na Dy O Dy O", "tags": "010011110010000101000110111100010010000011101100100010111111000110101101212112222211122112221222111211121121112222121111211121222112122222212111111111111111111111", "positions_angstrom": [[7.958, 3.794, 7.716], [6.049, 8.456, 10.099], [5.118, 6.359, 5.416], [9.864, 5.05, 6.165], [2.943, 9.583, 9.656], [0.996, 2.808, 9.965], [3.935, 4.901, 10.539], [8.772, 1.141, 12.49], [9.252, 0.925, 7.867], [0.346, 1.408, 5.734], [7.064, 9.714, 12.591], [6.62, 9.999, 7.73], [1.799, 3.466, 8.678], [5.679, 4.941, 7.505], [5.818, 0.955, 5.557], [2.713, 7.37, 11.992], [1.825, 1.175, 6.412], [6.284, 6.88, 10.513], [1.164, 7.209, 6.623], [4.845, 2.131, 6.108], [5.746, 4.946, 5.872], [6.481, 3.484, 9.807], [6.167, 1.576, 11.71], [1.703, 10.051, 6.417], [1.029, 1.283, 10.536], [5.047, 5.933, 9.979], [10.19, 7.73, 12.331], [9.154, 7.168, 13.399], [5.318, 7.782, 7.745], [0.31, 5.913, 7.197], [3.46, 8.271, 6.071], [4.542, 3.733, 11.499], [8.858, 8.914, 8.896], [5.643, 9.071, 8.679], [2.9, 8.484, 10.853], [2.117, 8.838, 8.496], [7.311, 4.863, 5.407], [4.976, 3.59, 5.356], [1.847, 2.175, 7.7], [2.095, 8.552, 6.898], [9.046, 7.369, 9.408], [0.884, 1.276, 12.172], [7.792, 0.394, 10.166], [9.296, 1.217, 6.238], [10.445, 0.454, 14.457], [3.16, 4.1, 9.349], [4.357, 10.012, 8.997], [9.771, 6.56, 8.222], [9.922, 7.359, 10.774], [6.4, 3.652, 8.189], [5.002, 7.804, 6.145], [8.697, 2.614, 5.662], [1.222, 7.177, 12.642], [8.28, 0.032, 5.688], [10.366, 0.314, 10.011], [7.029, 5.875, 15.105], [7.665, 6.567, 9.692], [9.009, 0.003, 9.181], [7.408, 0.513, 11.754], [3.682, 7.895, 13.177], [6.719, 10.214, 6.092], [3.318, 1.574, 5.834], [5.481, 2.404, 7.618], [10.174, 4.484, 14.668], [10.167, 0.4, 12.859], [8.514, 4.124, 6.219], [2.401, 0.504, 10.196], [6.064, 8.851, 5.468], [6.077, 3.164, 11.363], [6.356, 6.73, 12.082], [1.253, 4.799, 7.929], [3.774, 7.893, 14.807], [6.328, 2.512, 21.821], [1.238, 9.574, 19.55], [7.792, 2.509, 23.213], [10.274, 9.355, 12.423], [10.228, 4.545, 19.957], [1.074, 6.012, 21.824], [1.075, 9.516, 21.82], [1.077, 2.515, 21.83], [9.05, 9.525, 21.623], [3.838, 7.766, 23.58], [1.037, 9.011, 17.67], [1.9, 2.784, 14.976], [1.954, 4.813, 16.61], [6.645, 4.257, 23.643], [3.802, 9.526, 21.624], [1.0, 4.307, 18.44], [7.635, 2.974, 15.579], [3.837, 4.264, 23.59], [5.214, 7.76, 22.114], [7.797, 6.009, 23.212], [5.322, 8.082, 15.224], [1.4, 7.764, 23.633], [9.053, 2.513, 21.631], [5.208, 0.762, 22.113], [6.43, 4.145, 18.334], [3.428, 7.84, 18.011], [5.302, 0.713, 20.011], [10.459, 0.765, 22.115], [2.544, 2.939, 18.439], [6.58, 9.464, 19.607], [3.708, 9.792, 17.342], [6.65, 7.76, 23.639], [4.091, 6.274, 19.409], [3.337, 2.964, 16.373], [7.797, 9.514, 23.21], [4.08, 2.193, 19.498], [3.089, 6.526, 15.325], [2.893, 0.169, 18.99], [2.547, 6.012, 23.21], [6.324, 9.511, 21.824], [2.545, 2.513, 23.218], [9.084, 4.264, 23.587], [0.056, 7.859, 19.989], [1.393, 0.762, 23.642], [0.164, 0.664, 19.888], [0.501, 7.357, 15.571], [7.881, 5.561, 17.886], [9.231, 0.747, 16.927], [9.084, 0.761, 23.588], [7.747, 7.852, 19.091], [5.032, 4.202, 19.928], [9.193, 6.395, 19.39], [6.642, 0.762, 23.639], [2.224, 5.878, 18.995], [3.835, 0.765, 23.586], [1.396, 4.266, 23.644], [10.462, 7.765, 22.111], [9.206, 1.627, 18.749], [1.828, 6.949, 17.029], [10.461, 4.261, 22.119], [7.754, 2.929, 18.981], [9.052, 6.015, 21.627], [9.089, 7.766, 23.58], [3.804, 6.01, 21.627], [2.546, 9.517, 23.208], [3.802, 2.517, 21.632], [5.209, 4.258, 22.118], [10.446, 6.107, 17.783], [6.326, 6.008, 21.828], [6.496, 4.098, 14.485], [5.19, 7.817, 20.046], [7.93, 0.205, 19.15], [4.642, 3.774, 15.106], [7.044, 7.882, 13.701], [5.672, 9.508, 17.744], [2.492, 0.664, 14.24], [1.711, 4.908, 14.395], [6.508, 7.384, 17.07], [10.284, 3.008, 17.543], [5.185, 5.75, 17.832], [8.226, 8.192, 15.916], [2.973, 5.818, 11.523], [5.117, 2.689, 17.788], [10.032, 9.368, 16.043], [6.911, 3.856, 12.557], [6.704, 1.067, 16.869], [9.214, 6.085, 15.738], [3.686, 1.015, 16.306], [9.858, 2.452, 15.49], [2.921, 9.079, 15.533]]}, "structure_after_r2SCAN": {"cell_angstrom": [10.5, 10.5, 29.0], "elements": "O O O O Si O Si O O O O O Si O O Si Si Si O Si Si O O O Si O Si O O Si O O O Si O O O O O Si Si O O Si O O O O O Si Si O O O O O O Si Si O Si O O O Si Si O O Si O O Si O Hf Hf O O O O O O O O O O O O Hf O O Hf Hf O O O Hf Hf O O Hf O Hf Hf O Hf Hf Hf Hf O O Hf O Hf O O O O O O O O O O Hf O O O O Hf Hf Hf Hf O O O O Hf O Hf O O Hf O O O Dy O Na Dy Dy O O O O O Dy O Na Dy O Dy O", "tags": "010011110010000101000110111100010010000011101100100010111111000110101101212112222211122112221222111211121121112222121111211121222112122222212111111111111111111111", "positions_angstrom": [[7.958, 3.794, 7.716], [6.066, 8.465, 10.094], [5.118, 6.359, 5.416], [9.864, 5.05, 6.165], [2.93, 9.628, 9.631], [0.952, 2.835, 9.934], [3.94, 4.948, 10.532], [8.804, 1.249, 12.396], [9.252, 0.925, 7.867], [0.346, 1.408, 5.734], [7.089, 9.828, 12.521], [6.62, 9.999, 7.73], [1.799, 3.466, 8.678], [5.679, 4.941, 7.505], [5.818, 0.955, 5.557], [2.731, 7.447, 11.966], [1.825, 1.175, 6.412], [6.303, 6.897, 10.536], [1.164, 7.209, 6.623], [4.845, 2.131, 6.108], [5.746, 4.946, 5.872], [6.48, 3.536, 9.797], [6.187, 1.672, 11.692], [1.703, 10.051, 6.417], [1.02, 1.309, 10.488], [5.07, 5.961, 9.968], [10.221, 7.828, 12.332], [9.146, 7.255, 13.341], [5.318, 7.782, 7.745], [0.31, 5.913, 7.197], [3.46, 8.271, 6.071], [4.556, 3.802, 11.507], [8.858, 8.914, 8.896], [5.643, 9.071, 8.679], [2.844, 8.569, 10.841], [2.117, 8.838, 8.496], [7.311, 4.863, 5.407], [4.976, 3.59, 5.356], [1.847, 2.175, 7.7], [2.095, 8.552, 6.898], [9.076, 7.382, 9.424], [0.927, 1.328, 12.116], [7.783, 0.46, 10.108], [9.296, 1.217, 6.238], [10.45, 0.716, 14.406], [3.152, 4.113, 9.367], [4.357, 10.012, 8.997], [9.771, 6.56, 8.222], [9.99, 7.46, 10.764], [6.4, 3.652, 8.189], [5.002, 7.804, 6.145], [8.697, 2.614, 5.662], [1.249, 7.245, 12.65], [8.28, 0.032, 5.688], [10.367, 0.303, 10.008], [7.033, 6.157, 15.065], [7.708, 6.579, 9.754], [9.009, 0.004, 9.173], [7.43, 0.624, 11.695], [3.743, 7.999, 13.09], [6.719, 10.214, 6.092], [3.318, 1.574, 5.834], [5.481, 2.404, 7.618], [10.165, 4.784, 14.588], [10.186, 0.52, 12.826], [8.514, 4.124, 6.219], [2.399, 0.576, 10.095], [6.064, 8.851, 5.468], [6.097, 3.254, 11.359], [6.337, 6.764, 12.108], [1.253, 4.799, 7.929], [3.817, 8.167, 14.714], [6.394, 2.898, 21.662], [1.314, 9.959, 19.415], [7.858, 2.896, 23.054], [10.304, 9.45, 12.484], [10.282, 4.898, 19.825], [1.14, 6.398, 21.665], [1.141, 9.903, 21.662], [1.143, 2.902, 21.672], [9.116, 9.912, 21.464], [3.905, 8.152, 23.421], [1.13, 9.376, 17.534], [1.884, 3.108, 14.838], [1.95, 5.121, 16.484], [6.711, 4.644, 23.484], [3.868, 9.913, 21.465], [1.047, 4.638, 18.318], [7.615, 3.348, 15.579], [3.903, 4.65, 23.431], [5.281, 8.147, 21.955], [7.863, 6.395, 23.053], [5.359, 8.374, 15.128], [1.466, 8.151, 23.474], [9.119, 2.899, 21.472], [5.275, 1.149, 21.954], [6.48, 4.483, 18.091], [3.476, 8.194, 17.889], [5.355, 1.093, 19.866], [10.525, 1.151, 21.956], [2.576, 3.268, 18.306], [6.617, 9.853, 19.461], [3.734, 10.137, 17.182], [6.716, 8.146, 23.48], [4.165, 6.624, 19.256], [3.323, 3.299, 16.235], [7.863, 9.9, 23.051], [4.148, 2.57, 19.342], [3.114, 6.836, 15.284], [2.96, 0.532, 18.838], [2.613, 6.398, 23.051], [6.39, 9.898, 21.665], [2.612, 2.9, 23.059], [9.15, 4.65, 23.428], [0.132, 8.228, 19.833], [1.459, 1.148, 23.483], [0.226, 1.045, 19.735], [0.516, 7.669, 15.475], [7.932, 5.96, 17.766], [9.268, 1.091, 16.842], [9.15, 1.148, 23.429], [7.837, 8.271, 18.948], [5.113, 4.572, 19.748], [9.243, 6.772, 19.266], [6.708, 1.149, 23.48], [2.306, 6.191, 18.846], [3.901, 1.151, 23.427], [1.462, 4.652, 23.486], [10.528, 8.151, 21.952], [9.239, 2.027, 18.657], [1.861, 7.285, 16.933], [10.527, 4.648, 21.96], [7.794, 3.348, 18.867], [9.118, 6.401, 21.468], [9.155, 8.152, 23.421], [3.87, 6.396, 21.468], [2.612, 9.903, 23.049], [3.868, 2.903, 21.473], [5.275, 4.645, 21.959], [10.497, 6.452, 17.68], [6.392, 6.394, 21.669], [6.499, 4.407, 14.393], [5.278, 8.174, 19.877], [7.938, 0.634, 19.026], [4.647, 4.1, 14.98], [7.064, 8.04, 13.654], [5.702, 9.887, 17.604], [2.481, 0.971, 14.147], [1.681, 5.251, 14.297], [6.558, 7.755, 16.989], [10.305, 3.37, 17.412], [5.235, 6.106, 17.667], [8.256, 8.495, 15.77], [2.981, 5.895, 11.492], [5.144, 3.019, 17.614], [10.045, 9.68, 15.986], [6.964, 3.972, 12.5], [6.78, 1.376, 16.743], [9.229, 6.371, 15.689], [3.65, 1.354, 16.162], [9.885, 2.76, 15.389], [2.979, 9.408, 15.346]]}, "notes_on_the_results": {"known_limit": "Where our DFT code holds a lanthanide's 4f shell in the core, it uses pslibrary's PAW files with an added f projector. That projector was set by agreement with VASP, so a repeat in VASP isn't wholly independent. "}, "run_times": ["melt and quench of 2 cells with the learned potential PET-MAD, 64 runs (162 atoms): 2,286 to 7,151 s each on 4 vCPUs (AMD EPYC, Intel Xeon).", "r²SCAN relaxation in our DFT code, 127 runs (162 atoms): 120 to 1,140 s each on 16 vCPUs (AMD EPYC, Intel Xeon).", "HSE06 single point in our DFT code, 4 runs (162 atoms): 818 to 1,476 s each on 16 vCPUs (Intel Xeon)."]}